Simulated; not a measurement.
{"formula": "HoMnO3", "space_group": "P6_3cm", "property": "relaxed structure and ground state", "method": {"name": "LAK", "program": "VASP 6.6.1", "in_general": "The crystal is relaxed with density functional theory in VASP, a plane-wave PAW code, using LAK, a meta-GGA functional, with spin. DFT starts from a learned potential's guess (PET-MAD or PET-OMat) where that lies near the starting structure, and from the starting structure too where the guess goes far. A few collinear magnetic orders are tried wherever a moment survives, and the relaxation keeps the starting symmetry unless such an order lowers it. All this is at 0 K, for perfectly ordered crystals, without zero-point energy, spin–orbit coupling, a Hubbard U or long-range dispersion forces. VASP gives the energies, forces and stresses, and our own optimiser moves the atoms and the cell, with the stress corrected for the finite cutoff.", "caveats": ["Holding 4f in the core can leave false steps in formation energy against La and Lu, which keep it in the valence. We haven't measured them in LAK. A frozen 4f shell overstates the lanthanides' contraction. In our r²SCAN tests against measured cells, insulators' volumes were typically 2% too large with Pr or Nd and 1 to 2% too small with Dy to Tm, against 0.5% too large with Y, La or Lu.", "Our PAW files hold the 4f electrons of Ho in the core, as those of a trivalent ion, so its 4f moments and levels are left out unless a method treats that shell by name."]}, "notes": ["Ho is calculated as trivalent, with its 4f electrons held in the core, so their moment and levels are left out.", "Holding 4f in the core can leave false steps in formation energy against La and Lu, which keep it in the valence. We haven't measured them in LAK. A frozen 4f shell overstates the lanthanides' contraction. In our r²SCAN tests against measured cells, insulators' volumes were typically 2% too large with Pr or Nd and 1 to 2% too small with Dy to Tm, against 0.5% too large with Y, La or Lu."], "values": {"volume_Å3_per_atom": 12.56, "density_g_per_cm3": 7.08, "formation_energy_eV_per_atom": -3.087, "band_gap_eV": 1.15, "least_direct_gap_eV": 1.15, "magnetic_order_without_4f_moments": "ferrimagnetic", "net_spin_moment_without_4f_moments_μB_per_formula_unit": 1.33, "largest_atomic_spin_moment_without_4f_moments_μB": 3.24}, "structure": {"cell": {"a": 6.15, "c": 11.508}, "sites": [["Ho", "2a", 0, 0, 0], ["Ho", "4b", "1/3", "2/3", 0.0445], ["Mn", "6c", 0.3334, 0, 0.2755], ["O", "2a", 0, 0, 0.2993], ["O", "4b", "1/3", "2/3", 0.2555], ["O", "6c", 0.3066, 0, 0.1119], ["O", "6c", 0.3598, 0, 0.4383]], "relaxed_in": "LAK", "starting_structure": "a measured one from the Crystallography Open Database", "before_relaxation": {"space_group": "P6_3cm", "cell": {"a": 6.141, "c": 11.412}, "sites": [["Ho", "2a", 0, 0, 0], ["Ho", "4b", "1/3", "2/3", 0.0425], ["Mn", "6c", 0.3224, 0, 0.2731], ["O", "2a", 0, 0, 0.2968], ["O", "4b", "1/3", "2/3", 0.2561], ["O", "6c", 0.3054, 0, 0.1131], ["O", "6c", 0.3567, 0, 0.4405]]}}, "measured": ["Measured at an unlisted temperature: a = 6.141 Å and c = 11.412 Å (Muñoz et al., Chemistry of Materials 13, 1497, 2001; COD 4002323). The relaxed volume is 1.1% larger. In the measured cell, the relaxed fractional coordinates put every atom within 0.08 Å of its measured place."], "notes_on_the_results": {"notes": ["Relaxed HoMnO₃: space group P6_3cm, 30 atoms in the primitive cell, 12.56 Å³ per atom, 7.08 g/cm³", "Neighbours: Ho1 and Ho2 have 7 O at 2.27 to 2.43 Å. Mn has 5 O at 1.88 to 2.07 Å [MnO₅ trigonal bipyramid]. O1 and O2 have 3 Mn at 2.06 to 2.07 Å and 1 Ho at 2.31 to 2.43 Å. O3 and O4 have 1 Mn at 1.88 to 1.89 Å and 3 Ho at 2.27 to 2.32 Å. The shortest Ho–Mn distance is 3.30 Å, Mn–Mn 3.55 Å and Ho–Ho 3.55 Å.", "Formation energy: −3.087 eV per atom, from hcp Ho (space group P6_3/mmc, with weak ferromagnetic 5d moments in LAK), antiferromagnetic δ-Mn (space group Im-3m, not its usual form) and O₂ molecules.", "Magnetism: undecided, since the lowest states are too close to rank with confidence. One has opposed spins and no net moment, and the results here are for another, which is ferrimagnetic, with a net moment of 1.33 μB per formula unit (μ₀M = 0.247 T). Spins are opposed in 2/3 of the Mn–Mn pairs at 3.55 Å. The moments within atomic spheres, whose radii are about 0.4 of each atom's shortest bond and so grow with it, are Mn 3.24 and −3.18 μB. Ho's 4f moment is left out, since its 4f electrons are held in the core.", "This is the lowest state found from 12 collinear starts. On the structure relaxed from parallel spins, rougher runs with fewer k-points give the states these energies in meV per Mn, by the share of Mn–Mn pairs that are opposed: this order (2/3 at 3.56 Å and 4/9 at 6.11 Å), −32; 2/3 at 3.56 Å and 5/9 at 6.11 Å, −32; 2/3 at 3.56 Å and 1/3 at 6.11 Å, −32; 2/3 at 3.56 Å and 2/3 at 6.11 Å, −32; parallel, 0. With each relaxed and with the full k-points, this state lies 34 meV per Mn below parallel spins. The list leaves out further states, from −19.5 up. In the list, the state at 0 is a metal.", "Band gap (LAK): 1.15 eV, direct, at Γ. Both edges belong to the majority spin."], "on_the_method": {"caveats": ["Its ground state is ferrimagnetic by opposed spins, unequal in size or number, on sites that are all alike in the starting structure."]}}, "run_times": {"this_calculation": ["The learned potential PET-OMat, first guess at the structure, which DFT may not use (30 atoms): 8 s on 4 vCPUs (AMD EPYC).", "VASP, LAK single point, 2 runs (30 atoms, spin-polarised, light settings): 19 min (18 k-points) and 28 min (75 k-points) on 4 vCPUs (AMD EPYC).", "VASP, LAK single point, 17 runs (spin-polarised): from 8.8 min (30 atoms, 75 k-points, light settings) to 96 min (60 atoms, 54 k-points) on 16 vCPUs, summing to 9.8 h.", "The learned potential PET-OMat, finite-difference Hessian to precondition DFT's relaxation, 3 runs: from 16 s (30 atoms) to 20 s (60 atoms) on 4 vCPUs (AMD EPYC), summing to 53 s.", "VASP, LAK relaxation, 2 runs (30 atoms, spin-polarised): 26 min (18 k-points, 3 steps) and 38 min (75 k-points, 4 steps) on 16 vCPUs (AMD EPYC).", "VASP, LAK relaxation (60 atoms, 12 k-points, spin-polarised, 5 steps): 76 min on 32 vCPUs (AMD EPYC).", "VASP, LAK single point with band energies (30 atoms, 108 k-points, bands at 56 k-points, spin-polarised): 45 min on 32 vCPUs (AMD EPYC).", "Together these used 242 vCPU-hours."]}}